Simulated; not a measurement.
{"formula": "SrRuRhAs2", "space_group": "I-4m2", "property": "optical response and colour of a metal", "method": {"name": "r²SCAN", "program": "dft", "known_error": "In our tests on 21 metals, its reflectance near 633 nm missed the measured one by 4 percentage points in the median, but by 19 to 28 in copper, TiN and AuAl₂, and in an earlier test by 38 in VN."}, "notes": ["The spectrum is that of independent particles, without local fields or spin–orbit coupling. The free electrons' damping isn't calculated, but taken as 0.1 eV. The transitions between bands are smeared by 0.1 eV, and their lifetimes, which would smooth peaks and dips, are left out.", "A reflectance is a flat surface's at normal incidence, and the colour is that of its mirror reflection in daylight. They and ε are means over polarisations. The film is free-standing and has that mean ε, and the sunlight is AM1.5G. The sphere is far smaller than the wavelength, and a value for a range is a mean over photon energy.", "The lowest plasmon is taken as the first energy at which ε₁ rises through zero with an ε₂ under 2, or under 5 if that zero is sharp. The strongest peak of energy loss can lie far higher. Over 8 eV ε₁ often grazes zero, so the plasmon can be many eV wide, and another zero could have counted. Its energy hasn't been tested against measurement."], "values": {"unscreened_plasma_energy_of_free_electrons_eV": 3.44, "least_unscreened_plasma_energy_over_polarisations_eV": 2.54, "polarisation_of_plasmon_and_onset": "across c", "lowest_plasmon_eV": 15.7, "interband_onset_eV": null, "reflectance_percent": {"450 nm": 42, "550 nm": 44, "633 nm": 47, "650 nm": 47}, "permittivity_at_633_nm": {"ε1": 4.5, "ε2": 16}, "interband_ε2": {"0.5 eV": 18, "0.75 eV": 9.6, "1 eV": 17, "1.25 eV": 16, "1.5 eV": 16, "2 eV": 16, "3 eV": 9.5, "5 eV": 7.3}, "colour_CIELAB": {"L*": 72, "a*": 1, "b*": 4, "C*": 4}, "sunlight_absorbed_by_an_opaque_piece_percent": 53, "daylight_through_a_10_nm_film_percent": 30, "width_of_hyperbolic_range_eV": 0.0, "absorption_of_a_small_sphere_in_water_um2_per_um3": {"400 to 700 nm": 18, "700 to 1350 nm": 6.0}, "mean_interband_ε2_from_800_to_2500_nm": 15}, "structure": {"cell": {"a": 4.088, "c": 12.011}, "sites": [["Sr", "2a", 0, 0, 0], ["Ru", "2c", 0, 0.5, 0.25], ["Rh", "2d", 0, 0.5, 0.75], ["As", "4e", 0, 0, 0.359]], "relaxed_in": "r²SCAN", "starting_structure": "a calculated one from the Open Quantum Materials Database"}, "ground_state": {"method": "r²SCAN", "program": "dft", "energy_above_hull_meV_per_atom": 0, "magnetic_order": "none"}, "notes_on_the_results": {"notes": ["The free electrons' plasma energy is 3.44 eV (3.8 across c and 2.5 along c). The plasmon is given for light polarised across c, where the crystal conducts best. That polarisation's ε₁ first rises through zero at 0.76 eV, but with an ε₂ of 8.0 that is too damped to count as a plasmon. The lowest zero that is sharp, or has little loss, is the plasmon at 15.70 eV.", "Up to 8 eV, the mean ε₂ of the transitions between bands has local peaks of 18 at 1.7 eV and 8.3 at 4.3 eV. For light polarised across c, the ε₂ of the transitions between bands is already over 1 at 0.3 eV, the lowest energy that is looked at, so no onset is given. A clear window, in which it stays under 1 just above the plasmon, is looked for only where the plasmon lies under 5 eV.", "At 633 nm, by axis, ε is 7.2 + 20i across c and −0.92 + 8.5i along c. Depending on the polarisation, it reflects 49% across c and 42% along c, a contrast of 7 points.", "Between 0.5 and 5 eV, a small sphere of it in water absorbs with its most prominent peak at 3.38 eV, where its cross-section for each volume is 30 μm² per μm³ and ε is −0.74 + 9.0i for the polarisation that absorbs most. By 5 eV that cross-section has risen further, to 57. The sphere's plasmon needs ε₁ near −3.5 and a small ε₂.", "From 3.94 eV to 5.84 eV, ε₁ is negative for one polarisation and positive for another, and that is the widest of several such stretches. But to count as hyperbolic it has to be larger in size than ε₂ in both, and no such range is 0.05 eV wide. Within that stretch it comes nearest at 4.64 eV, where ε is −2.0 + 6.6i across c and 8.1 + 8.9i along c."]}, "run_times": {"this_property": ["r²SCAN single point with independent-particle optics (5 atoms, 576 k-points, 45 empty bands, k·p interpolation between the k-points): 7.8 min on 4 vCPUs (AMD EPYC)."]}}